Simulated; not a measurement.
{"formula": "HgAuUTe3", "space_group": "Cmcm", "property": "band gap", "method": {"name": "HSE06, without phonons or spin–orbit coupling", "program": "dft", "known_error": "In our tests HSE06 left no gap in two magnets that are measured to have one of about 1 eV or more."}, "notes": ["The calculation keeps the crystal's symmetry, so it could miss a gap that needs orbitals or charges to order, or atoms to pair.", "The remaining notes are on the crystal's structure and ground state.", "A partly filled 5f shell has several states in r²SCAN, and a calculation can end in one that is up to 0.1 eV per atom above the lowest, with another gap and another ranking of the magnetic orders. In our tests, r²SCAN's volumes for metals with moments on uranium ran from 4% too small to 7% too large.", "DFT can miss strong correlation in the 5f bands of uranium, so the real states at the Fermi level may be quite different.", "r²SCAN+rVV10 can give a metal moments that are too large, or that the real one lacks, and can choose the wrong order."], "caution": "The crystal's structure or ground state is in some doubt; see the notes after the results.", "values": {"band_gap_eV": 0.0}, "structure": {"cell": {"a": 4.151, "b": 15.183, "c": 11.051}, "sites": [["Hg", "4c", 0, 0.2509, 0.25], ["Au", "4c", 0, 0.5286, 0.25], ["U", "4a", 0, 0, 0], ["Te", "4c", 0, 0.9055, 0.25], ["Te", "8f", 0, 0.3571, 0.5593]], "relaxed_in": "r²SCAN+rVV10", "starting_structure": "a calculated one from the Alexandria database"}, "ground_state": {"method": "r²SCAN+rVV10", "program": "dft", "energy_above_hull_meV_per_atom": 89, "band_gap_eV": 0.0, "band_gap_with_spin_orbit_eV": 0.0, "magnetic_order": "ferromagnetic", "kind_of_order_is_decided_in_this_method": false}, "notes_on_the_results": {"notes": ["Neither spin has a gap at the Fermi level in HSE06.", "The remaining notes are on the crystal's structure and ground state.", "The ground state's moments on uranium are the spins alone, without the orbital moments that spin–orbit coupling brings. The real moments on uranium, and their order, may be quite different, and in many such metals they vanish.", "The magnetic order is undecided, since the lowest states are too close to rank with confidence."]}, "run_times": {"this_property": ["HSE06 single point with band energies (12 atoms, 81 k-points, bands at 10 k-points, spin-polarised): 73 min on 16 vCPUs (Intel Xeon).", "HSE06 single point with band energies (12 atoms, 81 k-points, bands at 10 k-points, spin-polarised): 17 min on 32 vCPUs (AMD EPYC).", "PBEsol+U single point, 3 runs (12 atoms, 10 k-points, spin-polarised): 9 to 92 s each on 4 vCPUs (AMD EPYC), summing to 2.0 min.", "PBEsol+U search for the lowest filling of the orbitals (12 atoms, 10 k-points, spin-polarised, light settings): 2.0 min on 4 vCPUs (AMD EPYC).", "HSE06 single point with band energies, with its SCF unconverged, 4 runs (12 atoms, 81 k-points, bands at 10 k-points, spin-polarised): 1.9 to 3.1 min each on 32 vCPUs (AMD EPYC), summing to 9.7 min.", "Together these used 34 vCPU-hours."]}}